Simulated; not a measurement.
{"formula": "SbO(AsO4)", "space_group": "P2_12_12_1", "property": "point defect", "of": {"defect": "interstitial H"}, "method": {"name": "DD-RSH-CAM supercell at one k-point, with the atoms held where r²SCAN left them after a search in PBEsol, and corrected for its size", "program": "VASP 6.6.1, with our DFT code for the band gap and the permittivities, and pydefect 0.10.1 for the correction", "known_error": "This sort of defect wasn't checked systematically, but donors' levels deeper than 0.1 eV were 0.4 eV from measured ones on average, and anion vacancies' 0.2 eV."}, "notes": ["Charges from +1 to −1 were calculated, in a supercell of 56 atoms whose images lie 9.8 Å apart. There, at one mean-value k-point, away from Γ, VASP relaxed twelve defect structures with PBEsol, and then, with r²SCAN, the best at each charge that the defect held. A relaxation stops, often at its first step in the second functional, once it is predicted to gain under 4 meV more in the first or 8 meV in the second, and that gain is counted. One that runs out of steps may have up to 50 meV left. The size correction (after Kumagai and Oba) uses a static permittivity of 6.5 to 8.4 by axis.", "VASP then ran DD-RSH-CAM on three of the defect's structures and on the perfect cell, with the atoms held. Those are the states that were stable in r²SCAN or might become so, and the hybrid hasn't tested any other charge. The valence-band top is the perfect cell's highest level, moved by r²SCAN's step from its k-point to the true top, and the gap of 6.3 eV is DD-RSH-CAM's by our DFT code. These values leave out spin–orbit coupling, which hardly changes the ground state's gap. DD-RSH-CAM's share of exact exchange falls from 100% at short range to 32% at long range, which is the inverse of the crystal's electronic permittivity, and is half way between at 0.4 Å.", "Only its likeliest places were calculated, so a lower one may have been missed. Only the nearest neighbours are listed, so longer bonds may be left out.", "In our tests on nine oxides of Zn, Cd or main-group metals, DD-RSH-CAM's gap was always wider than the measured one, by 0.7 eV on average. So this gap may be too wide, and levels may lie nearer one edge or both than is given.", "The remaining notes are on the crystal's structure and ground state.", "The gap in r²SCAN is typically 20 to 30% too narrow, by our tests."], "caution": "Some of these results are doubtful; see the notes after them.", "structure": {"cell": {"a": 4.923, "b": 8.789, "c": 9.215}, "sites": [["Sb", "4a", 0.1171, 0.152, 0.3972], ["As", "4a", 0.1069, 0.5291, 0.7879], ["O", "4a", 0.0503, 0.5011, 0.9675], ["O", "4a", 0.0797, 0.8243, 0.0283], ["O", "4a", 0.1778, 0.6123, 0.2454], ["O", "4a", 0.1869, 0.0201, 0.8061], ["O", "4a", 0.2226, 0.706, 0.7494]], "relaxed_in": "r²SCAN", "starting_structure": "a calculated one from the Materials Project"}, "values": {"host_band_gap_eV": 6.3, "stable_charges": [1, 0], "further_charges_may_be_stable": true, "transition_levels": [{"charges": "+1/0", "above_valence_band_eV": null, "below_conduction_band_eV": null}]}, "ground_state": {"method": "r²SCAN", "program": "our DFT code", "energy_above_hull_meV_per_atom": 0, "magnetic_order": "none"}, "notes_on_the_results": {"notes": ["As the Fermi level rises through the gap, the defect's charge goes from +1 to 0. (+1/0) isn't settled: at a charge of 0, the study in r²SCAN, with self-interaction taken out, traps its electron, and the hybrid binds it less than that study does, and by under 0.6 eV if at all, on a structure from that study. Whatever that state's energy, the charges +1 and −1 cross 6.27 eV above the valence-band top and 0.04 eV below the conduction-band bottom, so the donor level is at least that deep. It isn't known whether the defect can turn negative.", "Counting from the valence-band top, the study from r²SCAN's energies, in HSE06's gap of 4.0 eV, has (+1/0) at 3.64 eV. That puts (+1/0) 0.33 eV below HSE06's conduction-band bottom. That study's energy at a charge of 0 isn't plain r²SCAN's, whose self-interaction tends to spread a carrier. The trapped electron's energy is taken from its orbital, as calculated in the same structure without that carrier. Not all of that study's levels are settled.", "At a charge of +1, it has 1 O at 0.99 Å.", "At a charge of −1, DD-RSH-CAM leaves a force of 0.8 eV/Å, net of any in the perfect cell, on an atom of a localised state that misses being stable by 0.18 eV, so that state might gain up to some tenths of an eV by relaxing. With self-interaction taken out, the study in r²SCAN traps an electron 0.33 eV from the conduction-band bottom, at a charge of 0. Methods can differ by half an eV or more on such a carrier, even on one structure.", "These further numbers aren't settled. A state at a charge of 0 isn't counted, since a carrier is bound less than in r²SCAN with its self-interaction taken out. If it is counted, then by DD-RSH-CAM's own states, at +1, 0 and −1, (+1/0) lies 0.25 eV below the conduction-band bottom.", "No starting structure put a second electron into the first one's distortion, so a state with two may lie lower than any here, which would deepen its level or add one.", "The remaining notes are on the crystal's structure and ground state.", "Only estimates put some other structures of this formula higher, so one may still be lower. They rest partly on a stored DFT result in our DFT code's r²SCAN+rVV10, shifted by a fit to the scale of our DFT code's r²SCAN, and partly on a structure that a learned potential relaxed, and DFT didn't."]}, "run_times": {"this_property": ["Our DFT code, r²SCAN DFPT permittivity and Born charges with their ground state (28 atoms, 54 k-points, further k-points of its own for the field's response): 41 s on 16 vCPUs (AMD EPYC).", "Our DFT code, RPA@r²SCAN dielectric matrix at one q-point with its ground state (28 atoms, 2 k-points, 1,663 empty bands, 150 eV screening cutoff): 51 s on 16 vCPUs (AMD EPYC).", "Our DFT code, DD-RSH-CAM single point (28 atoms, 45 k-points): 4.1 min on 16 vCPUs (AMD EPYC).", "Our DFT code, DD-RSH-CAM's screened stand-in single point with band energies (28 atoms, 45 k-points, bands at 1 k-point): 4.3 min on 16 vCPUs (AMD EPYC).", "Our DFT code, r²SCAN single point (28 atoms, 24 k-points): 16 s on 4 vCPUs (AMD EPYC).", "Our DFT code, HSE06 single point with band energies (28 atoms, 45 k-points, bands at 1 k-point): 3.5 min on 16 vCPUs (AMD EPYC).", "Our DFT code, r²SCAN single point with band energies (28 atoms, 54 k-points, bands at 4 k-points): 37 s on 4 vCPUs (AMD EPYC).", "Our DFT code, r²SCAN DFPT Γ-point phonons, permittivity and Born charges with their ground state (28 atoms, 54 k-points, further k-points of its own for the field's response): 2.5 min on 16 vCPUs (AMD EPYC).", "pydefect, finite-size charge corrections, 21 runs: 2 to 4 s each on 4 vCPUs (AMD EPYC), summing to 65 s.", "Its runs, timed or not, include those on the perfect crystal, and the semilocal search for the defect's structures."]}}